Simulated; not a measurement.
{"formula": "Y3SbS6", "space_group": "Cmc2_1", "property": "elastic stiffness", "method": {"name": "r²SCAN, from the stresses under small strains with the atoms relaxed, at 0 K", "program": "dft", "known_error": "In our tests of r²SCAN on semiconductors and insulators without moments, the bulk modulus was typically 6% from the measured one (167 crystals), and the shear modulus 4%, mostly too high (57)."}, "notes": ["The values leave out spin–orbit coupling.", "The remaining notes are on the crystal's structure and ground state.", "The gap in r²SCAN is typically 20 to 30% too narrow, by our tests."], "caution": "Some of these results are doubtful; see the notes after them.", "values": {"bulk_modulus_GPa": null, "shear_modulus_GPa": null, "young_modulus_GPa": null, "poisson_ratio": null, "elastically_stable": null, "elastic_constants_GPa": null, "density_g_per_cm3": 4.01}, "structure": {"cell": {"a": 10.589, "b": 13.339, "c": 6.809}, "sites": [["Y", "4a", 0, 0.0956, 0], ["Y", "8b", 0.1854, 0.3986, 0.0898], ["Sb", "4a", 0, 0.3215, 0.6115], ["S", "4a", 0, 0.269, 0.2277], ["S", "4a", 0, 0.4866, 0.8578], ["S", "8b", 0.1656, 0.0293, 0.2907], ["S", "8b", 0.1666, 0.2336, 0.8052]], "relaxed_in": "r²SCAN", "starting_structure": "a calculated one from the Alexandria database"}, "ground_state": {"method": "r²SCAN", "program": "dft", "energy_above_hull_meV_per_atom": 67, "magnetic_order": "none"}, "notes_on_the_results": {"notes": ["A strain of about 1% moves atoms by up to 0.43 Å, and that cell ends about 6 meV per atom below the relaxed crystal. So the crystal is unstable, or only a small barrier keeps it from a lower structure, and there are no reliable elastic constants. Atoms of the site Sb move furthest, one of them roughly along a, under the strain ε₃ = −1%, ε₆ = +1.5% (x along a and y in the plane of a and b).", "A linear fit to the stresses all the same gives, in GPa, C₁₁ = 122, C₁₂ = 33.3, C₁₃ = 23.0, C₂₂ = 112, C₂₃ = 32.5, C₃₃ = 92.7, C₄₄ = 24.5, C₅₅ = 17.6, C₆₆ = 25.0 (atoms relaxed under strains of about 1%, x along a and y in the plane of a and b). Hill's mean of those gives a bulk modulus of 55.6 GPa and a shear modulus of 27.9 GPa. These numbers may be far off, and don't count as results.", "That fit includes the lower structure's stress, so its numbers aren't this crystal's."]}, "run_times": {"this_property": ["r²SCAN relaxation in a fixed cell for the elastic constants, 6 runs (20 atoms, 48 k-points): from 23 s (5 steps) to 2.1 min (8 steps) on 16 vCPUs, summing to 6.4 min."]}}